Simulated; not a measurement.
{"formula": "CaAuSn", "space_group": "Pnma", "property": "Mössbauer parameters", "of": {"nucleus": "119Sn"}, "method": {"name": "r²SCAN", "program": "dft", "known_error": "In our tests its isomer shifts missed 27 measured ones by 0.12 mm/s on average, and its splittings were typically a quarter off, and too large for tin(II)."}, "notes": ["The parameters are for atoms at rest. Velocities are for the γ ray of 23.87 keV. The splitting has the sign of eQVzz, for the excited level's tabulated quadrupole moment Q of −132 mb (Stone, IAEA, INDC(NDS)-0833, 2021). A site's number counts its element's sites in the structure's order.", "The isomer shift is against CaSnO₃ or SnO₂, from the density at the nucleus by a straight line that is fitted to the measured shifts of 27 sites. How well it ranks similar crystals hasn't been tested.", "Spin–orbit coupling is left out, which can move the gradients at and beside Au and Sn. In our tests it moved some heavy elements' by next to nothing, and Bi's in Bi₂Se₃ by over half."], "structure": {"cell": {"a": 37.133, "b": 4.734, "c": 8.18}, "sites": [["Ca", "4c", 0.0009, 0.25, 0.2164], ["Ca", "4c", 0.0999, 0.25, 0.2911], ["Ca", "4c", 0.1992, 0.25, 0.2098], ["Ca", "4c", 0.2987, 0.25, 0.2883], ["Ca", "4c", 0.3999, 0.25, 0.2079], ["Au", "4c", 0.0552, 0.25, 0.9149], ["Au", "4c", 0.1448, 0.25, 0.9133], ["Au", "4c", 0.2408, 0.25, 0.5843], ["Au", "4c", 0.3398, 0.25, 0.913], ["Au", "4c", 0.4599, 0.25, 0.9139], ["Sn", "4c", 0.041, 0.25, 0.5864], ["Sn", "4c", 0.1598, 0.25, 0.5852], ["Sn", "4c", 0.2605, 0.25, 0.9117], ["Sn", "4c", 0.3602, 0.25, 0.5843], ["Sn", "4c", 0.4403, 0.25, 0.5848]], "relaxed_in": "r²SCAN", "starting_structure": "a measured one from the Crystallography Open Database"}, "values": {"sites": {"Sn1": {"isomer_shift_mm_per_s": 1.84, "quadrupole_splitting_mm_per_s": -0.85, "Vzz_1e21_V_per_m2": 10.1, "asymmetry": 0.26, "Vzz_axis": "at 62° to its shortest bond (to Au)"}, "Sn2": {"isomer_shift_mm_per_s": 1.87, "quadrupole_splitting_mm_per_s": -1.06, "Vzz_1e21_V_per_m2": 12.8, "asymmetry": 0.16, "Vzz_axis": "towards a neighbouring Au"}, "Sn3": {"isomer_shift_mm_per_s": 1.86, "quadrupole_splitting_mm_per_s": -0.87, "Vzz_1e21_V_per_m2": 10.5, "asymmetry": 0.12, "Vzz_axis": "at 79° to its shortest bond (to Au)"}, "Sn4": {"isomer_shift_mm_per_s": 1.85, "quadrupole_splitting_mm_per_s": -0.84, "Vzz_1e21_V_per_m2": 10.1, "asymmetry": 0.16, "Vzz_axis": "towards a neighbouring Sn"}, "Sn5": {"isomer_shift_mm_per_s": 1.84, "quadrupole_splitting_mm_per_s": -0.87, "Vzz_1e21_V_per_m2": 10.5, "asymmetry": 0.17, "Vzz_axis": "towards a neighbouring Sn"}}, "mean_isomer_shift_mm_per_s": 1.85}, "ground_state": {"method": "r²SCAN", "program": "dft", "energy_above_hull_meV_per_atom": 0, "magnetic_order": "none"}, "notes_on_the_results": {"notes": ["At Sn2, a coarser mesh of k-points changes the quadrupole splitting by 0.06 mm/s.", "At Sn3, a coarser mesh of k-points changes the quadrupole splitting by 0.05 mm/s.", "By Löwdin's projections, Sn2's valence shell holds 1.50 s and 3.29 p electrons, of which the p orbital along the axis of Vzz holds 1.02 electrons, and the two across it 1.13 each on average; Sn3's valence shell holds 1.50 s and 3.31 p electrons, of which the p orbital along the axis of Vzz holds 1.03 electrons, and the two across it 1.14 each on average; Sn5's valence shell holds 1.46 s and 3.23 p electrons, of which the p orbital along the axis of Vzz holds 0.94 electrons, and the two across it 1.15 each on average. These counts move charge from anions to cations, so they compare only between sites with like neighbours, and to about 0.03 electron. In our tests such counts followed large changes of a gradient, but not always those of about 10%. In a few test crystals an s electron was worth about +3.6 mm/s of shift, and a p electron −0.4."]}, "run_times": {"this_property": ["r²SCAN single point with electric field gradients, 2 runs (60 atoms): 99 s (40 k-points) and 5.3 min (80 k-points) on 16 vCPUs (Intel Xeon).", "r²SCAN single point (60 atoms, 64 k-points): 5.6 min on 16 vCPUs (Intel Xeon).", "Together these used 3.3 vCPU-hours."]}}